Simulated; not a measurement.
{"formula": "Na5EuTaAs4", "space_group": "Cc", "property": "electric field gradients and quadrupole couplings", "method": {"name": "r²SCAN+rVV10", "program": "dft", "known_error": "In our tests on 74 crystals, none a known magnet or with a U, 83 quadrupole couplings lay typically 10% from the measured ones, but small ones can be far off, and in four salts with nearly degenerate d orbitals Fe's Mössbauer splittings were mostly 1.6 to 3 times too large."}, "notes": ["The gradients are for atoms at rest. Vzz is the tensor's principal value of largest size. A coupling is the size of eQVzz/h, for the isotope's tabulated quadrupole moment Q (Stone, IAEA, INDC(NDS)-0833, 2021). A site's number counts its element's sites in the structure's order.", "Spin–orbit coupling is left out, which can move the gradients at and beside Eu and Ta. In our tests it moved some heavy elements' by next to nothing, and Bi's in Bi₂Se₃ by over half.", "We haven't compared a gradient at Eu with measurement, so the known error doesn't cover it.", "The gradients are those of the magnetic state, whose order, uneven filling of the orbitals or slight distortion can give a site a gradient or an asymmetry that the structure's symmetry forbids. Where it makes a site's atoms differ, the largest is given. An NQR line leaves out the hyperfine field of that order, which would split it.", "The remaining notes are on the crystal's structure and ground state.", "r²SCAN can make the volume of a compound of divalent Eu 5% too small.", "r²SCAN puts europium's filled 4f states too high, so the real gap may be much wider than r²SCAN's.", "The ground state's band edges weren't searched for again with spin–orbit coupling, so its gap with that may be too wide. The ground state's two gaps alone don't show whether spin–orbit coupling has inverted the bands.", "With spin–orbit coupling a gap in r²SCAN+rVV10 is usually too narrow, unless the bands are inverted, so it needn't be nearer the real one than the gap without.", "r²SCAN+rVV10 can choose the wrong magnetic order, or give one to a crystal that really has none."], "caution": "Some of these results are doubtful; see the notes after them.", "values": {"sites": {"Na1": {"Vzz_1e21_V_per_m2": -0.57, "asymmetry": 0.21, "isotope": "23Na", "quadrupole_coupling_size_MHz": 1.43, "highest_NQR_line_MHz": 0.72}, "Na2": {"Vzz_1e21_V_per_m2": 0.79, "asymmetry": 0.91, "isotope": "23Na", "quadrupole_coupling_size_MHz": 1.99, "highest_NQR_line_MHz": 1.13}, "Na3": {"Vzz_1e21_V_per_m2": -0.72, "asymmetry": 0.93, "isotope": "23Na", "quadrupole_coupling_size_MHz": 1.82, "highest_NQR_line_MHz": 1.03}, "Na4": {"Vzz_1e21_V_per_m2": 0.76, "asymmetry": 0.37, "isotope": "23Na", "quadrupole_coupling_size_MHz": 1.91, "highest_NQR_line_MHz": 0.979}, "Na5": {"Vzz_1e21_V_per_m2": -0.43, "asymmetry": 0.5, "isotope": "23Na", "quadrupole_coupling_size_MHz": 1.09, "highest_NQR_line_MHz": 0.566}, "Eu": {"Vzz_1e21_V_per_m2": -9.15, "asymmetry": 0.32, "isotope": "151Eu", "quadrupole_coupling_size_MHz": 200, "highest_NQR_line_MHz": 58.8}, "Ta": {"Vzz_1e21_V_per_m2": -7.04, "asymmetry": 0.2, "isotope": "181Ta", "quadrupole_coupling_size_MHz": 540, "highest_NQR_line_MHz": 115}, "As1": {"Vzz_1e21_V_per_m2": 4.57, "asymmetry": 1.0, "isotope": "75As", "quadrupole_coupling_size_MHz": 34.4, "highest_NQR_line_MHz": 19.8}, "As2": {"Vzz_1e21_V_per_m2": -9.11, "asymmetry": 0.4, "Vzz_axis": "towards a neighbouring Ta", "isotope": "75As", "quadrupole_coupling_size_MHz": 68.5, "highest_NQR_line_MHz": 35.1}, "As3": {"Vzz_1e21_V_per_m2": -7.16, "asymmetry": 0.38, "Vzz_axis": "towards a neighbouring Ta", "isotope": "75As", "quadrupole_coupling_size_MHz": 53.8, "highest_NQR_line_MHz": 27.5}, "As4": {"Vzz_1e21_V_per_m2": -6.83, "asymmetry": 0.54, "Vzz_axis": "towards a neighbouring Ta", "isotope": "75As", "quadrupole_coupling_size_MHz": 51.4, "highest_NQR_line_MHz": 26.9}}}, "structure": {"cell": {"a": 9.416, "b": 16.378, "c": 7.407, "beta": 91.01}, "sites": [["Na", "4a", 0, 0.0328, 0], ["Na", "4a", 0.0107, 0.3609, 0.3355], ["Na", "4a", 0.2272, 0.4304, 0.8087], ["Na", "4a", 0.2876, 0.071, 0.3471], ["Na", "4a", 0.3003, 0.2663, 0.4987], ["Eu", "4a", 0.2107, 0.2365, 0.0052], ["Ta", "4a", 0.0071, 0.165, 0.6121], ["As", "4a", 0.0019, 0.3089, 0.7221], ["As", "4a", 0.0065, 0.1709, 0.2791], ["As", "4a", 0.2202, 0.0959, 0.7316], ["As", "4a", 0.287, 0.4037, 0.2044]], "relaxed_in": "r²SCAN+rVV10", "starting_structure": "a calculated one from the Alexandria database"}, "ground_state": {"method": "r²SCAN+rVV10", "program": "dft", "energy_above_hull_meV_per_atom": 0, "magnetic_order": "ferromagnetic", "kind_of_order_is_decided_in_this_method": false}, "notes_on_the_results": {"notes": ["By Löwdin's projections, As2's p orbital along the axis of Vzz holds 1.38 electrons, and the two across it 1.44 each on average; As3's p orbital along the axis of Vzz holds 1.40 electrons, and the two across it 1.44 each on average; As4's p orbital along the axis of Vzz holds 1.41 electrons, and the two across it 1.46 each on average. These counts move charge from anions to cations, so they compare only between sites with like neighbours, and to about 0.03 electron. In our tests an imbalance of under 0.2 electron followed the gradient poorly.", "Where the asymmetry is near 1, Vzz's sign and axis say little.", "The remaining notes are on the crystal's structure and ground state.", "The magnetic order is undecided, since the lowest states are too close to rank with confidence.", "The gap depends on the order: in r²SCAN+rVV10 and on the same k-points, another state, with opposed spins and no net moment, has a gap that is 0.06 eV wider."]}, "run_times": {"this_property": ["r²SCAN+rVV10 single point with electric field gradients (22 atoms, 80 k-points, spin-polarised): 3.3 min on 16 vCPUs (Intel Xeon).", "r²SCAN+rVV10 single point (22 atoms, 80 k-points, spin-polarised): 3.5 min on 16 vCPUs (Intel Xeon).", "Together these used 1.8 vCPU-hours."]}}